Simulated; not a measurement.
{"formula": "Ba3NiTa2O9", "space_group": "P-3m1", "property": "relaxed structure and ground state", "method": {"name": "revPBE", "program": "dft", "in_general": "The crystal is relaxed with density functional theory in a plane-wave PAW code, using revPBE, a GGA functional, with spin. DFT starts from a learned potential's guess (PET-MAD or PET-OMat) where that lies near the starting structure, and from the starting structure too where the guess goes far. A few collinear magnetic orders are tried wherever a moment survives, and the relaxation keeps the starting symmetry unless such an order lowers it. All this is at 0 K, for perfectly ordered crystals, without zero-point energy, spin–orbit coupling, a Hubbard U or long-range dispersion forces."}, "structure": {"cell": {"a": 5.84, "c": 7.185}, "sites": [["Ba", "1a", 0, 0, 0], ["Ba", "2d", "1/3", "2/3", 0.3386], ["Ni", "1b", 0, 0, 0.5], ["Ta", "2d", "1/3", "2/3", 0.8235], ["O", "3e", 0.5, 0, 0], ["O", "6i", 0.172, 0.828, 0.6757]], "relaxed_in": "revPBE", "starting_structure": "a measured one from the Crystallography Open Database", "before_relaxation": {"space_group": "P-3m1", "cell": {"a": 5.755, "c": 7.075}, "sites": [["Ba", "1a", 0, 0, 0], ["Ba", "2d", "1/3", "2/3", 0.3365], ["Ni", "1b", 0, 0, 0.5], ["Ta", "2d", "1/3", "2/3", 0.8226], ["O", "3e", 0.5, 0, 0], ["O", "6i", 0.1695, 0.8305, 0.6743]]}}, "values": {"volume_Å3_per_atom": 14.15, "density_g_per_cm3": 7.64, "formation_energy_eV_per_atom": -2.554, "band_gap_eV": 1.68, "least_direct_gap_eV": 1.68, "magnetic_order": "antiferromagnetic", "net_spin_moment_μB_per_formula_unit": 0.0, "largest_atomic_spin_moment_μB": 1.61}, "measured": ["Measured at an unlisted temperature: a = 5.755 Å and c = 7.075 Å (Lufaso, Chemistry of Materials, 2004; COD 4000402). The relaxed volume is 4.6% larger. In the measured cell, the relaxed fractional coordinates put every atom within 0.03 Å of its measured place."], "notes_on_the_results": {"notes": ["Relaxed Ba₃NiTa₂O₉: space group P-3m1, 15 atoms in the primitive cell, 14.15 Å³ per atom, 7.64 g/cm³", "Neighbours: Ba1 has 12 O (6 at 2.91 and 6 at 2.92 Å) [BaO₁₂ cuboctahedron]. Ba2 has 12 O (9 at 2.92 and 3 at 2.96 Å) [BaO₁₂ cuboctahedron]. Ni has 6 O at 2.15 Å [NiO₆ octahedron]. Ta has 6 O (3 at 1.95 and 3 at 2.11 Å) [TaO₆ octahedron]. O1 has 2 Ta at 2.11 Å (180° apart) and 4 Ba (2 at 2.92 and 2 at 2.96 Å). O2 has 1 Ta at 1.95 Å, 1 Ni at 2.15 Å (Ta–O–Ni 177°) and 4 Ba (1 at 2.91 and 3 at 2.92 Å). The shortest Ba–Ta distance is 3.48 Å and Ba–Ni 3.57 Å.", "Formation energy: −2.554 eV per atom, from bcc Ba (space group Im-3m), ferromagnetic fcc Ni (space group Fm-3m), bcc Ta (space group Im-3m) and O₂ molecules.", "Magnetism: antiferromagnetic, with no net moment. Spins are opposed in 2/3 of the Ni–Ni pairs at 5.84 Å and in none at 7.18 Å. The spins form alternating (100) layers, 5.1 Å apart. The moments within atomic spheres, whose radii are about 0.4 of each atom's shortest bond and so grow with it, are Ni ±1.61, O2 ±0.05 μB.", "This is the lowest state found from five collinear starts. On the structure relaxed from parallel spins, rougher runs with fewer k-points give the states these energies in meV per Ni, by the share of Ni–Ni pairs that are opposed: this order (2/3 at 5.84 Å and none at 7.18 Å), −4.5; none at 5.84 Å and all at 7.18 Å, −2.3; 2/3 at 5.84 Å and all at 7.18 Å, −1.6; parallel, 0. With the full k-points, and relaxed only where that promised a gain, this state lies 2.4 meV per Ni below parallel spins. This order promised next to none, so its structure is the one to which the parallel start relaxed. The list leaves out the state without moments, which lies at +1070.", "Band gap (revPBE): 1.68 eV, direct. That is in the zone of the magnetic cell, which is twice as large as the crystal's primitive cell and folds its bands."]}, "run_times": {"this_calculation": ["revPBE single point, 9 runs: from 4 s (15 atoms, 36 k-points, light settings) to 32 s (15 atoms, 243 k-points, spin-polarised) on 4 vCPUs (AMD EPYC), summing to 2.4 min.", "revPBE single point (30 atoms, 144 k-points, spin-polarised): 30 s on 16 vCPUs (Intel Xeon).", "revPBE relaxation (15 atoms, 4×4×4 k-mesh, spin-polarised, 6 steps): 36 s on 4 vCPUs (Intel Xeon).", "revPBE single point (30 atoms, 90 k-points, spin-polarised): 94 s on 16 vCPUs (AMD EPYC).", "revPBE single point with band energies, 2 runs (30 atoms, 144 k-points, spin-polarised): 21 s (bands at 42 k-points) and 35 s (bands at 72 k-points) on 16 vCPUs (AMD EPYC).", "Together these used 60 vCPU-minutes."]}}